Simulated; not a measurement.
{"formula": "BaSr2Al4", "space_group": "Immm", "property": "electric field gradients and quadrupole couplings", "method": {"name": "r²SCAN", "program": "dft", "known_error": "In our tests on 74 crystals, 83 quadrupole couplings of various elements lay typically 10% from the measured ones, and within 25% four times in five, though small ones can be far off."}, "notes": ["The gradients are for atoms at rest. Vzz is the tensor's principal value of largest size. A coupling is the size of eQVzz/h, for the isotope's tabulated quadrupole moment Q (Stone, IAEA, INDC(NDS)-0833, 2021). A site's number counts its element's sites in the structure's order."], "caution": "Some of these results are doubtful; see the notes after them.", "values": {"sites": {"Ba": {"Vzz_1e21_V_per_m2": -3.08, "asymmetry": 0.56, "isotope": "137Ba", "quadrupole_coupling_size_MHz": 17.5, "highest_NQR_line_MHz": 9.22}, "Sr": {"Vzz_1e21_V_per_m2": 1.17, "asymmetry": 0.34, "isotope": "87Sr", "quadrupole_coupling_size_MHz": 8.65, "highest_NQR_line_MHz": 1.43}, "Al1": {"Vzz_1e21_V_per_m2": -1.65, "asymmetry": 0.39, "Vzz_axis": "along a", "isotope": "27Al", "quadrupole_coupling_size_MHz": 5.85, "highest_NQR_line_MHz": 1.71}, "Al2": {"Vzz_1e21_V_per_m2": 1.68, "asymmetry": 0.99, "isotope": "27Al", "quadrupole_coupling_size_MHz": 5.96, "highest_NQR_line_MHz": 1.58}}}, "structure": {"cell": {"a": 4.57, "b": 5.062, "c": 19.99}, "sites": [["Ba", "2a", 0, 0, 0], ["Sr", "4j", 0.5, 0, 0.1851], ["Al", "4i", 0, 0, 0.4323], ["Al", "4j", 0.5, 0, 0.366]], "relaxed_in": "r²SCAN", "starting_structure": "a calculated one from the Alexandria database"}, "ground_state": {"method": "r²SCAN", "program": "dft", "energy_above_hull_meV_per_atom": 64, "magnetic_order": "none"}, "notes_on_the_results": {"notes": ["By Löwdin's projections, Al1's p orbital along the axis of Vzz holds 0.77 electrons, and the two across it 0.76 each on average; Al2's p orbital along the axis of Vzz holds 0.79 electrons, and the two across it 0.83 each on average. These counts move charge from anions to cations, so they compare only between sites with like neighbours, and to about 0.03 electron. In our tests an imbalance of under 0.2 electron followed the gradient poorly.", "At Ba and Sr, a coarser mesh of k-points may change the gradient by up to a quarter, or by 0.04 × 10²¹ V/m² where it is small.", "Where the asymmetry is near 1, Vzz's sign and axis say little."]}, "run_times": {"this_property": ["r²SCAN single point with electric field gradients, 2 runs (7 atoms): 7 s (784 k-points) and 8 s (1,728 k-points) on 16 vCPUs (AMD EPYC).", "r²SCAN single point (7 atoms, 384 k-points): 39 s on 4 vCPUs (Intel Xeon).", "Together these used 6.6 vCPU-minutes."]}}